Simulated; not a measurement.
{"formula": "Ca3Pd2Au7", "space_group": "R-3m", "property": "Mössbauer parameters", "of": {"nucleus": "197Au"}, "method": {"name": "r²SCAN", "program": "dft", "known_error": "Those of linear gold(I) were 11 to 38% too small, and those of square-planar gold(III) up to 1.9 mm/s off, most of all where the measured one is near zero."}, "notes": ["Spin–orbit coupling is left out, which can move the gradients at and beside Au. In our tests it moved some heavy elements' by next to nothing, and Bi's in Bi₂Se₃ by over half.", "The line was fitted to shifts from −1.47 to +2.45 mm/s, so one outside that range may be further off."], "structure": {"cell": {"a": 5.539, "c": 27.481}, "sites": [["Ca", "3a", 0, 0, 0], ["Ca", "6c", 0, 0, 0.1395], ["Pd", "6c", 0, 0, 0.333], ["Au", "3b", 0, 0, 0.5], ["Au", "18h", 0.165, 0.835, 0.2503]], "relaxed_in": "r²SCAN", "starting_structure": "a calculated one from the Alexandria database"}, "values": {"sites": {"Au1": {"isomer_shift_mm_per_s": null, "quadrupole_splitting_mm_per_s": -2.78, "Vzz_1e21_V_per_m2": -26.2, "asymmetry": 0, "Vzz_axis": "along c"}, "Au2": {"isomer_shift_mm_per_s": null, "quadrupole_splitting_mm_per_s": -2.63, "Vzz_1e21_V_per_m2": -22.7, "asymmetry": 0.75, "Vzz_axis": "at 31° to its shortest bond (to Au)"}}}, "ground_state": {"method": "r²SCAN", "program": "dft", "energy_above_hull_meV_per_atom": 42, "magnetic_order": "none"}, "notes_on_the_results": {"notes": ["The parameters are for atoms at rest. Velocities are for the γ ray of 77.3 keV. The splitting has the sign of eQVzz, for the ground level's tabulated quadrupole moment Q of +547 mb (Stone, IAEA, INDC(NDS)-0833, 2021). A site's number counts its element's sites in the structure's order.", "At Au1 the isomer shift comes out as +2.72 mm/s.", "At Au2 the isomer shift comes out as +2.35 mm/s.", "By Löwdin's projections in the DFT code, Au1's d orbitals hold 9.71 electrons, and dxy + dx²−y² − (dxz + dyz)/2 − dz² is +0.02, with z along the axis of Vzz; Au2's d orbitals hold 9.70 electrons, and dxy + dx²−y² − (dxz + dyz)/2 − dz² is +0.03, with z along the axis of Vzz. These counts move charge from anions to cations, so they compare only between sites with like neighbours, and to about 0.03 electron. A positive imbalance makes Vzz more positive, but uneven p orbitals, which aren't counted, often outweigh it.", "The isomer shift is against a source in Pt, from the density at the nucleus by a straight line that is fitted to the measured shifts of 12 sites. It misses those by nearly a fifth of their range, so the shift isn't given as a value."]}, "run_times": {"this_property": ["r²SCAN single point with electric field gradients (12 atoms, 864 k-points): 2.2 min on 4 vCPUs (Intel Xeon).", "r²SCAN single point with electric field gradients on a coarser k-mesh as a check (12 atoms, 392 k-points): 23 s on 4 vCPUs (Intel Xeon).", "r²SCAN single point (12 atoms, 392 k-points): 54 s on 4 vCPUs (Intel Xeon).", "Together these used 14 vCPU-minutes."]}}